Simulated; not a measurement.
{"subject": "Segregation of C as an interstitial to the coincidence interface of tetragonal WSi2(110) with Si-terminated 3C-SiC(111)", "series": ["Guests as interstitials at the coincidence interface of tetragonal WSi2(110) with Si-terminated 3C-SiC(111), in which the guest changes", "C as an interstitial at the interfaces of WSi2 (C11b), in which the other material or the faces that meet changes"], "method": "Plane-wave PAW r²SCAN, at a cutoff of 390 eV, with no spin–orbit coupling, zero-point energy or entropy. The periodic cell has 144 sites and one guest for every 0.71 nm² of the interface, 9.0 Å from its images. Its size is fixed, and its second interface, whose atoms are held, is 13.6 Å away across the WSi2. The learned potential PET-MAD proposed forms at the interface from 66 starts. r²SCAN relaxed 6 of those forms, mostly the likeliest to be lowest. The perfect crystal, in a cell of 81 sites, was searched likewise. Throughout, the perfect crystal included, the guest is an added atom. It may prefer another sort of site, which isn't compared here. A guest beside a vacancy wasn't tried, and a large one may lie lower there. Nor was it tried on the sites of the SiC or inside that, where it may lie lower. Relaxations ran to 0.015 eV/Å, looser than the program's default, on 6 k-points with a Gaussian smearing of 0.25 eV. Each energy is a single point on 35 k-points, at a smearing of 0.15 eV, with a search for lower electronic states, extrapolated to no smearing. In those the program solves a few k-points and interpolates to the rest, which isn't its default, and the search's trials take a coarser mesh. The other cells' meshes are about as dense. The other methods are such single points on r²SCAN's lowest structures, scaled to their own volume of WSi2: PBEsol (390 eV, lengths × 0.9988) and RPBE (390 eV, lengths × 1.011). Neighbours are an element's atoms up to 1.25 times as far as its nearest. A segregation energy is a form's energy less that of the guest's lowest form in the perfect crystal, so a negative one means that the interface binds it. The perfect crystal's two low forms were also relaxed in r²SCAN in a cell of 432 sites, where that method puts the other one lower. That changes its lowest energy by -0.09 eV in r²SCAN, -0.08 eV in PBEsol and -0.11 eV in RPBE, and the segregation energies count from there. Whether the guest would dissolve or precipitate isn't tested.", "known_errors": "In our tests on 6 cases at interfaces, twice the area moved the lowest segregation energy by 0.04 eV on average (8% of the mean size, and at most 0.11 eV), and the change in the work of separation by 0.07 eV on average (8% of the mean size, and at most 0.18 eV). Harder searches on other potentials found a form over 0.05 eV lower, in the bulk or at the interface, in none of 20 random cases, and on the faces in 4 of 20. None of those tests had a compound wire or SiO2. An added guest in a conducting compound has many forms. In MoSi2 and WSi2 a defect's energy can converge slowly with the cell's size. So a weak binding's sign may differ at a lower coverage. ", "lab_check": "Too few measurements could be compared to pass or fail our segregation energies at interfaces. Against the only one, a loosely measured enthalpy at Al's interface with Al₂O₃, r²SCAN bound the guest too weakly, by 57% of the measured size.", "clean_interface": {"method": "r²SCAN", "surface_cells_of_wire_and_partner": [4, 9], "angle_between_their_shortest_lattice_vectors_deg": 0.2, "wire_strain_percent": 0, "partner_principal_strains_percent": [-1.7, -2.5], "wire_thickness_A": 13.6, "partner_thickness_A": 10.5, "wire_atoms_in_a_full_layer": 12, "wire_atoms_added_at_the_interface": 0, "wires_outer_layers": [{"atoms": 12, "spacing_from_the_partners_first_layer_A": 2.44}], "pairs_across_the_interface": {"Si-C": {"shortest_A": 3.12}, "Si-Si": {"shortest_A": 2.34, "within_2.66_A": {"pairs_per_nm2": 2.8, "mean_A": 2.35}}, "W-C": {"shortest_A": 3.35}, "W-Si": {"shortest_A": 2.52, "within_3.28_A": {"pairs_per_nm2": 9.9, "mean_A": 2.79}}}, "work_of_separation_J_m2": 3.45, "work_of_parting_one_layer_within_the_wire_J_m2": 3.96, "found_by": "learned potentials' searches over translations and the number of the wire's formula units, with the lowest forms relaxed in r²SCAN. The orientation and termination were chosen, and the interface was kept sharp."}, "in_the_perfect_crystal": [{"form": "interstitial", "r²SCAN": {"nearest_site_of_the_clean_cell_A": 1.63, "guest_to_neighbours_A": {"Si": [1.83, 1.83, 1.95], "W": [2.01, 2.19]}, "guest_Voronoi_volume_A3": 8.4, "largest_move_of_the_host_A": 0.24, "guest_Bader_charge_e": -2.63}}, {"form": "interstitial", "r²SCAN": {"nearest_site_of_the_clean_cell_A": 1.61, "guest_to_neighbours_A": {"W": [1.89, 1.89], "Si": [2.12, 2.12, 2.12, 2.12]}, "guest_Voronoi_volume_A3": 8.6, "largest_move_of_the_host_A": 0.28, "guest_Bader_charge_e": -2.21, "above_the_lowest_eV": 0.1}}], "at_the_interface": [{"form": "interstitial, 0.4 Å from the plane", "such_places_per_nm2": 2.82, "r²SCAN": {"nearest_site_of_the_clean_cell_A": 1.55, "guest_to_neighbours_A": {"Si": [1.81, 1.82, 1.83], "W": [2.38, 2.56]}, "guest_Voronoi_volume_A3": 10.6, "largest_move_of_the_host_A": 0.41, "guest_Bader_charge_e": -2.61, "segregation_energy_eV": -4.63}}, {"form": "interstitial, 0.4 Å from the plane", "such_places_per_nm2": 2.82, "r²SCAN": {"nearest_site_of_the_clean_cell_A": 1.55, "guest_to_neighbours_A": {"Si": [1.8, 1.82, 1.82], "W": [2.37, 2.57]}, "guest_Voronoi_volume_A3": 10.6, "largest_move_of_the_host_A": 0.45, "guest_Bader_charge_e": -2.61, "segregation_energy_eV": -4.54}}, {"form": "interstitial, 0.3 Å from the plane", "such_places_per_nm2": 2.82, "r²SCAN": {"nearest_site_of_the_clean_cell_A": 1.21, "guest_to_neighbours_A": {"Si": [1.8, 1.9, 1.9], "W": [2.41, 2.47]}, "guest_Voronoi_volume_A3": 10.1, "largest_move_of_the_host_A": 0.62, "guest_Bader_charge_e": -2.57, "segregation_energy_eV": -4.51}}, {"form": "interstitial, 0.3 Å from the plane", "such_places_per_nm2": 2.82, "r²SCAN": {"nearest_site_of_the_clean_cell_A": 1.6, "guest_to_neighbours_A": {"Si": [1.79, 1.82, 1.83], "W": [2.4, 2.6]}, "guest_Voronoi_volume_A3": 10.7, "largest_move_of_the_host_A": 0.37, "guest_Bader_charge_e": -2.59, "segregation_energy_eV": -4.06}}, {"form": "interstitial, 0.2 Å from the plane", "such_places_per_nm2": 1.41, "r²SCAN": {"nearest_site_of_the_clean_cell_A": 1.3, "guest_to_neighbours_A": {"Si": [1.8, 1.85, 1.93], "W": [2.47, 2.47]}, "guest_Voronoi_volume_A3": 10.0, "largest_move_of_the_host_A": 0.55, "guest_Bader_charge_e": -2.55, "segregation_energy_eV": -4.05}}, {"form": "interstitial, 0.4 Å from the plane", "such_places_per_nm2": 2.82, "r²SCAN": {"nearest_site_of_the_clean_cell_A": 1.02, "guest_to_neighbours_A": {"Si": [1.77, 1.85, 1.88], "W": [2.36, 2.44]}, "guest_Voronoi_volume_A3": 10.1, "largest_move_of_the_host_A": 0.77, "guest_Bader_charge_e": -2.6, "segregation_energy_eV": -3.71}}], "lowest_form": {"segregation_energy_eV": {"r²SCAN": -4.63, "PBEsol": -3.93, "RPBE": -3.93}, "agreement": "The methods agree on the sign. In r²SCAN, PBEsol and RPBE the interface binds the guest. They span 0.70 eV, or 15% of the largest."}, "cohesion": {"method": "The cell is parted between its two materials by 13 Å of vacuum, with a dipole correction, and relaxed. The change in the work of separation is the guest's energy on the faces less that in its lowest form at the interface (Rice and Wang's measure), so a positive one strengthens it and a negative one embrittles it. This is ideal brittle parting, with no plasticity, and it matters only as far as the guest gathers there. r²SCAN relaxed 4 of the potential's forms on the faces. The two materials stay joined at the cell's second interface.", "lab_check": "This sort missed its lab check, of the sign of a guest's effect on adhesion. With the guest in the lowest form that counted on either face, r²SCAN (in some cases r²SCAN+rVV10) had the right sign in 12 of 13 cases where it lowers a measured adhesion, and in 6 of 11 where it raises one (3 of 11 before we found values on oxides' faces unsound, and stopped counting them). With the guest kept on the wire's face those were 9 of 13 and 9 of 11. Most of the measurements are loose, and a bare face can be far more reactive than a real one.", "doubts": ["Some of these results are doubtful; see the notes after them."], "with_the_guest_on_the_face_of_the_wire": {"form": "added, 0.8 Å beyond the outermost plane of the face of WSi2", "r²SCAN": {"guest_to_neighbours_A": {"Si": [1.78, 1.78], "W": [2.35, 2.36]}, "largest_move_of_the_host_A": 0.28, "guest_Bader_charge_e": -2.32, "change_in_work_function_eV": 0.4, "segregation_energy_eV": -4.62}, "change_in_work_of_separation_eV_per_guest": {"r²SCAN": 0.01, "PBEsol": -0.21, "RPBE": -0.2}, "at_this_coverage": {"r²SCAN": {"J_m2": 0.0, "percent_of_the_clean_work": 0.1}}, "agreement": "In PBEsol and RPBE it lowers the work of separation of the interface. In r²SCAN the value is within 0.05 eV of zero. They span 0.22 eV, or 105% of the largest."}, "with_the_guest_on_the_face_of_the_other_material": {"form": "added, 0.8 Å beyond the outermost plane of the face of SiC", "r²SCAN": {"guest_to_neighbours_A": {"C": [1.71], "Si": [1.9, 1.9, 1.91]}, "largest_move_of_the_host_A": 0.26, "guest_Bader_charge_e": -1.76, "change_in_work_function_eV": -1.35, "segregation_energy_eV": -4.46}, "change_in_work_of_separation_eV_per_guest": {"r²SCAN": 0.17, "PBEsol": -0.44, "RPBE": -0.22}, "at_this_coverage": {"r²SCAN": {"J_m2": 0.04, "percent_of_the_clean_work": 1.1}}, "agreement": "The methods disagree on the sign. In PBEsol and RPBE it lowers the work of this parting, which isn't the easiest. In r²SCAN it raises the work of this parting, which isn't the easiest. They span 0.61 eV, or 139% of the largest."}, "notes_on_the_results": {"doubts": ["In r²SCAN, PBEsol and RPBE, on the faces, the cell without the guest is magnetic, and the guest can change its moments."]}}, "structure": {"about": "The lowest form at the interface, relaxed in r²SCAN, in Å, from the guest outwards. The interface is normal to z.", "cell": [[9.029, 0.0, 0.0], [4.459, 7.851, 0.0], [-0.456, -0.265, 24.148]], "atoms": "C 0.00 0.00 0.00; Si -0.26 1.51 -0.95; Si 0.02 -1.54 -0.96; Si 0.30 -0.01 1.81; W 2.18 -0.03 -0.96; W -2.38 -0.01 -0.96; C -1.18 -0.92 2.37; C 0.37 1.74 2.37; Si -2.64 -0.01 1.58; C 1.84 -0.86 2.40; Si 0.99 -0.68 -3.11; Si -1.09 -2.67 1.70; Si -1.07 2.70 1.69; Si 2.09 2.59 -0.64; Si -1.29 0.64 -3.12; Si 2.16 -2.64 -0.49; Si -2.39 -2.61 -0.78; Si 1.89 2.57 1.73; Si 3.29 -0.01 1.61; Si -2.47 2.61 -0.83; Si 1.91 -2.61 1.83; W 0.96 1.96 -3.11; C -2.62 1.77 2.24; W -1.27 -1.98 -3.10; C 0.41 -3.50 2.42; C 3.40 1.72 2.33; Si -1.12 -0.90 4.24; Si 3.23 0.64 -3.10; Si 1.00 -3.31 -3.05; Si 0.39 1.74 4.26; Si 4.39 1.22 -0.84; Si -1.32 3.28 -3.07; Si 1.90 -0.87 4.27; Si -3.54 -0.68 -3.10; C -4.18 -0.90 2.20; Si -4.68 -1.31 -0.89; W 3.25 -1.99 -3.15; C -2.61 -3.52 2.33; C -1.11 0.86 4.86; C 0.40 -1.75 4.90; Si -2.61 1.75 4.17; Si -4.16 -2.71 1.63; C 1.90 0.88 4.90; Si 3.21 3.25 -3.03; Si -0.19 1.29 -5.35; Si -0.19 -1.33 -5.35; Si 0.43 -3.50 4.28; Si 3.41 1.73 4.21; Si -3.53 -3.29 -3.06; W 2.07 -0.01 -5.37; Si 4.86 2.67 1.63; C -2.63 -1.76 4.84; W 4.32 3.84 -0.85; W -2.44 -0.02 -5.37; Si -4.12 -0.89 4.13; C 0.38 3.47 4.91; Si -2.59 -3.51 4.23; W -4.66 -3.89 -0.83; C 3.43 -1.73 4.87; Si 2.05 2.60 -5.35; Si 2.09 -2.63 -5.36; Si -2.42 -2.63 -5.35; Si -2.47 2.60 -5.36; W 5.47 1.94 -3.14; W -0.21 3.90 -5.36; C 3.38 3.47 4.87; Si -1.08 0.87 6.77; C 4.93 0.85 4.80; Si 0.44 -1.75 6.76; Si 4.32 1.30 -5.36; C -5.62 -3.48 2.46; Si 1.92 0.87 6.78; Si -4.70 -1.33 -5.36; Si -2.58 -1.76 6.72; C 0.43 -0.02 7.44; Si 0.41 3.46 6.79; Si 0.92 -0.67 -7.63; Si -1.37 0.63 -7.63; C -2.58 -0.01 7.36; C -1.07 -2.63 7.33; Si -5.59 -3.49 4.30; W 0.90 1.95 -7.59; Si -4.08 0.86 6.70; W 4.30 3.91 -5.36; C -1.11 2.61 7.45; W -1.34 -1.98 -7.61; Si -2.60 3.48 6.76; C 1.97 -2.62 7.37; C 1.93 2.61 7.45; C 3.44 0.00 7.37; Si 3.16 0.64 -7.63; Si 3.40 3.47 6.74; Si 0.93 -3.29 -7.62; Si -1.36 3.26 -7.62; Si -3.60 -0.67 -7.63; W 3.18 -1.98 -7.61; C 6.40 3.47 4.89; C -4.07 -2.64 7.38; Si 3.16 3.27 -7.62; Si -5.57 -1.74 6.74; Si -3.59 -3.29 -7.63; C 4.92 2.59 7.33; Si 0.46 -0.01 9.37; W 5.41 1.95 -7.61; Si -2.55 -0.01 9.24; Si -1.03 -2.63 9.19; Si -1.06 2.60 9.37; Si 2.02 -2.61 9.25; Si 3.49 0.01 9.24; Si 1.96 2.61 9.36; Si -0.26 1.30 -9.83; Si -0.25 -1.35 -9.90; C -1.08 -0.94 9.93; W 2.01 -0.01 -9.84; C 0.45 1.73 9.95; W -2.51 -0.01 -9.86; C 2.02 -0.89 9.99; C 0.50 -3.49 9.74; Si 2.00 2.61 -9.84; Si -4.01 -2.62 9.24; C -2.63 1.72 9.93; Si 2.04 -2.62 -9.94; Si -2.55 2.61 -9.90; Si -2.49 -2.61 -9.92; W -0.27 3.92 -9.84; C -4.06 -0.89 9.80; C 3.52 1.74 9.94; Si 4.96 2.60 9.19; C -2.49 -3.45 9.94; Si 4.27 1.29 -9.92; Si -4.76 -1.32 -9.96; W 4.25 3.92 -9.84; C -5.51 -3.46 9.99; Si 0.37 -0.93 12.06; Si 0.44 -3.53 11.61; W 0.84 1.96 -11.97; Si -1.86 0.39 12.06; Si 2.61 0.39 11.96; W -1.84 -2.25 12.00; Si -4.10 -0.91 11.69; W 2.67 -2.23 12.04; Si -1.91 2.98 12.06; Si 3.11 3.28 -12.04; W 4.89 1.71 12.00; Si -4.11 -3.58 11.96"}, "run_times": ["relaxations with the learned potential PET-MAD, which propose the guest's sites, 4 runs (81 to 144 atoms): 133 to 282 s each on 16 vCPUs (AMD EPYC, Intel Xeon).", "r²SCAN relaxation, 23 runs (81 to 145 atoms): 64 to 2,386 s each on 8 vCPUs (AMD EPYC, AMD EPYC 9755, Intel Xeon).", "r²SCAN single point, with a search for lower electronic states, in the DFT code, 5 runs (81 to 82 atoms): 222 to 390 s each on 8 vCPUs (AMD EPYC, Intel Xeon).", "PBEsol stresses of the perfect crystal, for its lattice, in the DFT code (3 atoms): 22 s on 16 vCPUs (AMD EPYC).", "PBEsol single point, with a search for lower electronic states, in the DFT code, 4 runs (81 to 82 atoms): 93 to 172 s each on 8 vCPUs (AMD EPYC, Intel Xeon).", "RPBE stresses of the perfect crystal, for its lattice, in the DFT code (3 atoms): 25 s on 16 vCPUs (AMD EPYC).", "RPBE single point, with a search for lower electronic states, in the DFT code, 4 runs (81 to 82 atoms): 115 to 187 s each on 8 vCPUs (AMD EPYC, Intel Xeon).", "r²SCAN single point, with a search for lower electronic states, in the DFT code, 9 runs (144 to 145 atoms): 239 to 1,977 s each on 16 vCPUs (AMD EPYC, AMD EPYC 9755, Intel Xeon).", "PBEsol single point, with a search for lower electronic states, in the DFT code, 3 runs (145 atoms): 140 to 512 s each on 16 vCPUs (AMD EPYC).", "PBEsol single point, with a search for lower electronic states, in the DFT code, 2 runs (144 atoms): 21 to 45 s each on one H200.", "RPBE single point, with a search for lower electronic states, in the DFT code, 3 runs (145 atoms): 499 to 2,070 s each on 16 vCPUs (Intel Xeon).", "RPBE single point, with a search for lower electronic states, in the DFT code, 2 runs (144 atoms): 16 to 47 s each on one H200.", "r²SCAN single point, with a search for lower electronic states, in the DFT code (144 atoms): 60 s on one H200.", "r²SCAN relaxation, 2 runs (433 atoms): 15 to 18 s each on one H100.", "r²SCAN single point, with a search for lower electronic states, in the DFT code, 3 runs (432 to 433 atoms): 44 to 61 s each on one H100.", "PBEsol single point, with a search for lower electronic states, in the DFT code, 3 runs (432 to 433 atoms): 25 to 32 s each on one H100.", "RPBE single point, with a search for lower electronic states, in the DFT code, 3 runs (432 to 433 atoms): 25 to 35 s each on one H100."]}